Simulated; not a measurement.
{"formula": "Cs3LiTi7O16", "space_group": "P1", "property": "point defect", "of": {"defect": "O vacancy", "site": ["O", "1a", 0.1521, 0.4391, 0.2325]}, "method": {"name": "HSE06 supercell at one k-point, with the atoms held where r²SCAN left them after a search in PBEsol, and corrected for its size", "program": "VASP 6.6.1, with our DFT code for the band gap and the permittivities, and pydefect 0.10.1 for the correction", "known_error": "Seven anion vacancies' levels were 0.5 eV from measured ones on average."}, "notes": ["In such a compound of Ti, HSE06's gap may be too wide as well as too narrow, and the levels' depths err with it.", "The remaining notes are on the crystal's structure and ground state.", "In a wide-gap oxide of Ti, V, Nb, Ta, Mo or W, the gap in r²SCAN is typically 0 to 15% below the measured edge of absorption, by our tests."], "caution": "Some of these results are doubtful; see the notes after them.", "structure": {"cell": {"a": 7.06, "b": 7.089, "c": 8.819, "alpha": 103.73, "beta": 89.93, "gamma": 114.7}, "sites": [["Cs", "1a", 0, 0, 0], ["Cs", "1a", 0.311, 0.6888, 1.0077], ["Cs", "1a", 0.6946, 0.318, 1.0157], ["Li", "1a", 0.0445, 0.6405, 0.3747], ["Ti", "1a", -0.0431, 0.3567, 0.6179], ["Ti", "1a", 0.2035, 0.0981, 0.6194], ["Ti", "1a", 0.285, 0.3971, 0.3735], ["Ti", "1a", 0.449, 0.8498, 0.6183], ["Ti", "1a", 0.5464, 0.145, 0.3906], ["Ti", "1a", 0.7107, 0.6037, 0.6191], ["Ti", "1a", 0.803, 0.8811, 0.3741], ["O", "1a", 0.0545, 0.1639, 0.4429], ["O", "1a", 0.1521, 0.4391, 0.2325], ["O", "1a", 0.0967, 0.272, 0.752], ["O", "1a", 0.2063, 0.5736, 0.5653], ["O", "1a", 0.3134, 0.9241, 0.4522], ["O", "1a", 0.3347, 1.0096, 0.7559], ["O", "1a", 0.3989, 0.2137, 0.2563], ["O", "1a", 0.4502, 0.3349, 0.5756], ["O", "1a", 0.5532, 0.6628, 0.4389], ["O", "1a", 0.6023, 0.7772, 0.7509], ["O", "1a", 0.6567, 0.9834, 0.2566], ["O", "1a", 0.6967, 0.0887, 0.5751], ["O", "1a", 0.7976, 0.4111, 0.4523], ["O", "1a", 0.8911, 0.7357, 0.233], ["O", "1a", 0.8667, 0.5418, 0.7556], ["O", "1a", 0.9388, 0.8413, 0.565]], "relaxed_in": "r²SCAN", "starting_structure": "a guess, made by putting other elements into another crystal's structure, and relaxing or resizing it with learned potentials"}, "values": {"host_band_gap_eV": 4.56, "stable_charges": [2, 1, 0], "further_charges_may_be_stable": true, "transition_levels": [{"charges": "+2/+1", "above_valence_band_eV": 3.62, "below_conduction_band_eV": 0.94}, {"charges": "+1/0", "above_valence_band_eV": null, "below_conduction_band_eV": null}]}, "ground_state": {"method": "r²SCAN", "program": "our DFT code", "energy_above_hull_meV_per_atom": 0, "magnetic_order": "none"}, "notes_on_the_results": {"notes": ["Charges from +2 to 0 were calculated, in a supercell of 81 atoms whose images lie 10.3 Å apart. There, at one mean-value k-point, away from Γ, VASP relaxed eight defect structures with PBEsol, and then, with r²SCAN, the best at each charge that the defect held. A relaxation stops, often at its first step in the second functional, once it is predicted to gain under 4 meV more in the first or 8 meV in the second, and that gain is counted. One that runs out of steps may have up to 50 meV left. The size correction (after Kumagai and Oba) uses a static permittivity of 9 to 55 by axis. Of three sites it is on the one that is lowest at a charge of +2, by 0.31 and 0.51 eV in PBEsol. Its other charges were started only there, and on another site its levels may differ. Of the 16 sites that O has, only three were calculated.", "VASP then ran HSE06 on two of the defect's structures and on the perfect cell, with the atoms held. Those are the states that were stable in r²SCAN or might become so, and the hybrid hasn't tested any other charge. The valence-band top is the perfect cell's highest level, moved by r²SCAN's step from its k-point to the true top, and the gap of 4.6 eV is HSE06's by our DFT code.", "As the Fermi level rises through the gap, the defect's charge goes from +2 to +1, then 0. (+2/+1) lies 3.62 eV above the valence-band top and 0.94 eV below the conduction-band bottom. (+1/0) isn't settled: at a charge of 0, a further electron may well be held like the one before it, but this method can't show by how much. It isn't known whether the defect can turn negative.", "Counting from the valence-band top, the study from r²SCAN's energies, in the same gap, has (+2/+1) at 3.54 eV; (+1/0) not settled. That study's energy at a charge of +1 isn't plain r²SCAN's, whose self-interaction tends to spread a carrier. The trapped electron's energy is taken from its orbital, as calculated in the same structure without that carrier.", "At a charge of +2, its nearest Ti (at first 1.71 Å away) moves about 0.55 Å outwards, and its nearest Li (at first 2.06 Å away) moves about 0.3 Å outwards. At a charge of +1, with one unpaired electron and 88% of the atoms' spin on one Ti, its nearest Ti (at first 1.71 Å away) moves about 0.4 Å outwards, and its nearest Li (at first 2.06 Å away) moves about 0.3 Å outwards.", "At a charge of +2, HSE06 leaves a force of 0.9 eV/Å, net of any in the perfect cell, on an atom, so that state might gain up to some tenths of an eV by relaxing. With self-interaction taken out, the study in r²SCAN traps an electron 1.02 eV from the conduction-band bottom, at a charge of +1. Methods can differ by half an eV or more on such a carrier, even on one structure.", "The remaining notes are on the crystal's structure and ground state.", "The crystal's relaxation moved far from the starting structure."]}, "run_times": {"this_property": ["Our DFT code, r²SCAN single point (27 atoms, 24 k-points): 28 s on 4 vCPUs (Intel Xeon).", "Our DFT code, HSE06 single point with band energies (27 atoms, 18 k-points, bands at 4 k-points): 3.1 min on 16 vCPUs (Intel Xeon).", "Our DFT code, r²SCAN single point with band energies (27 atoms, 48 k-points, bands at 4 k-points): 10 s on 16 vCPUs (AMD EPYC).", "Our DFT code, r²SCAN DFPT Γ-point phonons, permittivity and Born charges with their ground state (27 atoms, 24 k-points, further k-points of its own for the field's response): 76 s on 16 vCPUs (AMD EPYC).", "pydefect, finite-size charge corrections, 12 runs: 2 to 5 s each on 4 vCPUs, summing to 37 s.", "Its runs, timed or not, include those on the perfect crystal, and the semilocal search for the defect's structures."]}}